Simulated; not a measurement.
{"formula": "Pt2Te3", "space_group": "R-3m", "property": "optical response and colour of a metal", "method": {"name": "r²SCAN+rVV10", "program": "dft", "known_error": "In our tests on 21 metals, its reflectance near 633 nm missed the measured one by 4 percentage points in the median, but by 19 to 28 in copper, TiN and AuAl₂, and in an earlier test by 38 in VN."}, "notes": ["The spectrum is that of independent particles, without local fields or spin–orbit coupling. The free electrons' damping isn't calculated, but taken as 0.1 eV. The transitions between bands are smeared by 0.1 eV, and their lifetimes, which would smooth peaks and dips, are left out.", "A reflectance is a flat surface's at normal incidence, and the colour is that of its mirror reflection in daylight. They and ε are means over polarisations. The film is free-standing and has that mean ε, and the sunlight is AM1.5G. The sphere is far smaller than the wavelength, and a value for a range is a mean over photon energy. The dip is the lowest clear local minimum from 390 to 750 nm, and its place is only rough.", "Local fields would change ε most for light polarised perpendicular to its layers.", "The lowest plasmon is taken as the first energy at which ε₁ rises through zero with an ε₂ under 2, or under 5 if that zero is sharp. The strongest peak of energy loss can lie far higher. Over 8 eV ε₁ often grazes zero, so the plasmon can be many eV wide, and another zero could have counted. Its energy hasn't been tested against measurement."], "values": {"unscreened_plasma_energy_of_free_electrons_eV": 3.59, "least_unscreened_plasma_energy_over_polarisations_eV": 2.32, "polarisation_of_plasmon_and_onset": "across c", "lowest_plasmon_eV": 19.51, "interband_onset_eV": null, "reflectance_percent": {"450 nm": 56, "550 nm": 67, "633 nm": 66, "650 nm": 65}, "permittivity_at_633_nm": {"ε1": -9.3, "ε2": 30}, "dip_in_reflectance": {"wavelength_nm": 690, "reflectance_percent": 63}, "interband_ε2": {"0.5 eV": 67, "0.75 eV": 59, "1 eV": 59, "1.25 eV": 44, "1.5 eV": 34, "2 eV": 28, "3 eV": 12, "5 eV": 7.6}, "plasmonic_quality_−ε1/ε2_at_633_nm": 0.31, "colour_CIELAB": {"L*": 85, "a*": -2, "b*": 8, "C*": 9}, "sunlight_absorbed_by_an_opaque_piece_percent": 35, "daylight_through_a_10_nm_film_percent": 20, "width_of_hyperbolic_range_eV": 0.0, "absorption_of_a_small_sphere_in_water_um2_per_um3": {"400 to 700 nm": 16, "700 to 1350 nm": 3.6}, "mean_interband_ε2_from_800_to_2500_nm": 52}, "structure": {"cell": {"a": 4.012, "c": 51.646}, "sites": [["Pt", "6c", 0, 0, 0.0514], ["Pt", "6c", 0, 0, 0.1526], ["Te", "6c", 0, 0, 0.255], ["Te", "6c", 0, 0, 0.3585], ["Te", "6c", 0, 0, 0.4625]], "relaxed_in": "r²SCAN+rVV10", "starting_structure": "a calculated one from the Materials Project"}, "ground_state": {"method": "r²SCAN+rVV10", "program": "dft", "energy_above_hull_meV_per_atom": 0, "magnetic_order": "none"}, "notes_on_the_results": {"notes": ["The free electrons' plasma energy is 3.59 eV (4.1 across c and 2.3 along c). The plasmon is given for light polarised across c, where the crystal conducts best. That polarisation's ε₁ first rises through zero at 0.77 eV, but with an ε₂ of 64 that is too damped to count as a plasmon. The lowest zero that is sharp, or has little loss, is the plasmon at 19.51 eV.", "Up to 8 eV, the mean ε₂ of the transitions between bands has local peaks of 68 at 0.6 eV and 7.6 at 5.0 eV. For light polarised across c, the ε₂ of the transitions between bands is already over 1 at 0.3 eV, the lowest energy that is looked at, so no onset is given. A clear window, in which it stays under 1 just above the plasmon, is looked for only where the plasmon lies under 5 eV.", "At 633 nm, depending on the polarisation, it reflects 67% across c and 65% along c, a contrast of 2 points.", "Between 0.5 and 5 eV, a small sphere of it in water absorbs with its most prominent peak at 4.28 eV, where its cross-section for each volume is 67 μm² per μm³ and ε is −1.4 + 6.1i for the polarisation that absorbs most. The sphere's plasmon needs ε₁ near −3.5 and a small ε₂.", "From 0.99 eV to 1.71 eV, ε₁ is negative for one polarisation and positive for another, and that is the widest of several such stretches. But to count as hyperbolic it has to be larger in size than ε₂ in both, and no such range is 0.05 eV wide. Within that stretch it comes nearest at 1.20 eV, where ε is −13 + 52i across c and 6.2 + 38i along c.", "The remaining notes are on the crystal's structure and ground state.", "The crystal's relaxation began in space group C2/m with 10 atoms in the primitive cell, and ended within 0.03 Å of the higher symmetry of space group R-3m."]}, "run_times": {"this_property": ["r²SCAN+rVV10 single point with independent-particle optics (10 atoms, 288 k-points, 87 empty bands): 23 min on 16 vCPUs (Intel Xeon)."]}}